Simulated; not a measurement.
{"formula": "Cs3NbPo4", "space_group": "I-43m", "property": "electric field gradients and quadrupole couplings", "method": {"name": "r²SCAN+rVV10", "program": "dft", "known_error": "In our tests on 74 crystals, 83 quadrupole couplings of various elements lay typically 10% from the measured ones, and within 25% four times in five, though small ones can be far off."}, "notes": ["The gradients are for atoms at rest. Vzz is the tensor's principal value of largest size. A coupling is the size of eQVzz/h, for the isotope's tabulated quadrupole moment Q (Stone, IAEA, INDC(NDS)-0833, 2021).", "Spin–orbit coupling is left out, which can move the gradients at and beside Po. In our tests it moved some heavy elements' by next to nothing, and Bi's in Bi₂Se₃ by over half.", "We haven't compared a gradient at Po with measurement, so the known error doesn't cover it.", "The remaining notes are on the crystal's structure and ground state.", "Nearly all the compounds of Po from which the hull is built are copies of like elements' compounds, so a missing competing phase is likelier than usual.", "Without spin–orbit coupling, the gap in r²SCAN+rVV10 of a compound of Pb, Bi or Po can be far wider than the real one, as it is in PbTe and Bi₂Te₃.", "With spin–orbit coupling a gap in r²SCAN+rVV10 is usually too narrow, so it needn't be nearer the real one than the gap without."], "structure": {"cell": {"a": 9.22}, "sites": [["Cs", "6b", 0, 0.5, 0.5], ["Nb", "2a", 0, 0, 0], ["Po", "8c", 0.1699, 0.1699, 0.1699]], "relaxed_in": "r²SCAN+rVV10", "starting_structure": "a guess, made by putting other elements into another crystal's structure, with its cell estimated from like compounds, by learned potentials and a fit to DFT's volumes"}, "values": {"sites": {"Cs": {"Vzz_1e21_V_per_m2": -9.3, "asymmetry": 0.0, "Vzz_axis": "along ⟨100⟩", "isotope": "133Cs", "quadrupole_coupling_size_MHz": 0.771, "highest_NQR_line_MHz": 0.165}, "Nb": {"Vzz_1e21_V_per_m2": 0.0}, "Po": {"Vzz_1e21_V_per_m2": 9.35, "asymmetry": 0.0}}}, "ground_state": {"method": "r²SCAN+rVV10", "program": "dft", "energy_above_hull_meV_per_atom": 34, "magnetic_order": "none"}, "notes_on_the_results": {"notes": ["Among the atoms of Cs, Vzz lies along 3 different directions."]}, "run_times": {"this_property": ["r²SCAN+rVV10 single point with electric field gradients (8 atoms, 5×5×5 k-mesh): 97 s on 4 vCPUs (Intel Xeon)."]}}